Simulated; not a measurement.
{"formula": "CsAg3TiSe4", "space_group": "P-43m", "property": "band gap", "method": {"name": "HSE06, without phonons or spin–orbit coupling, but for the values that name the coupling", "program": "dft", "known_error": "In our tests on nine compounds of Cu with an early transition metal, HSE06 was usually too wide, by 0.3 eV on average, and in two such oxides of Ag it was within 0.25."}, "notes": ["HSE06's band edges were sought on its k-mesh, at points where the ground state's bands lie at or near their edges, and where its own levels pointed to a narrower gap. So a place that symmetry doesn't fix is usually taken from those bands, and is only rough.", "Coordinates of k are in the reciprocal axes of the conventional cell."], "caution": "The crystal's structure or ground state is in some doubt; see the notes after the results.", "values": {"band_gap_eV": 2.11, "gap_type": "indirect", "valence_top_at": "R", "conduction_bottom_at": "Γ", "least_direct_gap_eV": 2.81, "least_direct_gap_at": "near k = (0.5, 0.5, 0.17)", "band_gap_with_spin_orbit_eV": 2.09}, "structure": {"cell": {"a": 6.516}, "sites": [["Cs", "1a", 0, 0, 0], ["Ag", "3c", 0, 0.5, 0.5], ["Ti", "1b", 0.5, 0.5, 0.5], ["Se", "4e", 0.2879, 0.2879, 0.2879]], "relaxed_in": "r²SCAN+rVV10", "starting_structure": "a calculated one, made by putting other elements into a structure from the Materials Project or the Crystallography Open Database and relaxing it with the learned potential PET-OMat"}, "ground_state": {"method": "r²SCAN+rVV10", "program": "dft", "energy_above_hull_meV_per_atom": 84, "band_gap_eV": 1.42, "magnetic_order": "none"}, "notes_on_the_results": {"notes": ["The gap with spin–orbit coupling is HSE06's, less the 0.02 eV that the coupling takes from the gap in r²SCAN on this structure.", "The remaining notes are on the crystal's structure and ground state.", "Another structure of this formula, one from OQMD in space group P2_1/m, lies 81 meV per atom below the crystal."]}, "run_times": {"this_property": ["HSE06 single point with band energies (9 atoms, 54 k-points, bands at 2 k-points): 22 s on 16 vCPUs (Intel Xeon).", "r²SCAN single point, 2 runs (9 atoms): 7 s (32 k-points) and 9 s (128 k-points) on 4 vCPUs (Intel Xeon).", "r²SCAN single point with band energies, 2 runs (9 atoms, 32 k-points): 11 s (bands at 8 k-points) and 16 s (bands at 19 k-points) on 4 vCPUs (Intel Xeon).", "r²SCAN+SOC single point with band energies (9 atoms, 32 k-points, with a search for the band edges over many further k-points): 35 s on 16 vCPUs (Intel Xeon).", "Together these used 18 vCPU-minutes.", "Of these, the runs added for a study of the band edges with spin–orbit coupling (methods run: r²SCAN, r²SCAN+SOC) used 12 vCPU-minutes.", "A calculation may also rest on runs that weren't added for it."]}}